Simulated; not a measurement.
{"formula": "MgCO3", "space_group": "R-3c", "property": "the thermal expansion, the Grüneisen parameter, and the volume and bulk modulus when warm", "method": {"name": "quasi-harmonic phonons, starting from the crystal as relaxed in r²SCAN", "program": "The DFT code; the learned potential PET-OMAD; the learned potential PET-MAD; the learned potential PET-OMat", "settings": {"functional": "PBEsol", "axes": false}, "run_in": "PBEsol", "by_quantity": ["bulk modulus: PBEsol, Reuss's bound at 300 K, on the crystal relaxed again in that", "Grüneisen parameter: PBEsol, quasi-harmonic to first order, at 300 K, on the crystal relaxed again in that", "heat capacity: PBEsol, quasi-harmonic to first order, at constant pressure, with the electrons' part, if any, at 300 K, on the crystal relaxed again in that", "linear thermal expansion: PBEsol, quasi-harmonic to first order, at 300 K, on the crystal relaxed again in that; a mean over directions", "mean linear thermal expansion: PBEsol, quasi-harmonic to first order, on the crystal relaxed again in that; a mean over directions"], "in_general": "Phonons at a few wavevectors are calculated with the crystal pulled and pushed, after relaxing it in the chosen functional. Grüneisen's relation gives the expansion, at the volume of 0 K. Further anharmonicity and magnetic disorder are left out. For 50 simple crystals at 300 K, PBEsol and r²SCAN were typically 5–10% off measurement, and one time in ten a quarter off (Adachi, 2009; Corruccini and Gniewek, 1961; others). The DFT code gives the forces and stresses. Our own scripts take the compliance and the phonons by finite differences, and sum over the modes. Learned potentials, on structures that they relaxed, usually guide the choice of wavevectors and swelling.", "caveats": ["Learned potentials only chose its wavevectors and screened its stability.", "Here the full approximation takes each frequency as a straight line in the strain. In our test on seven cubic crystals, a fifth to a third of its rise over the first-order value came from that simplification.", "This first-order formula was chosen here over the full quasi-harmonic one because it matched measured expansions better, and this crystal may have been among those compared."]}, "caution": "Some of these results are doubtful; see the notes after them.", "values": {"mean_linear_thermal_expansion_at_300_K_by_PBEsol_in_10⁻⁶/K": 11.4, "mean_linear_thermal_expansion_from_300_to_1000_K_by_PBEsol_in_10⁻⁶/K": 13.4, "mean_Grüneisen_parameter_at_300_K_by_PBEsol": 1.29, "thermal_pressure_coefficient_at_300_K_by_PBEsol_in_MPa/K": 3.47, "Reuss_bulk_modulus_at_300_K_by_PBEsol_in_GPa": "99.4 (and 106.7 at 0 K without vibrations)", "heat_capacity_at_constant_pressure_at_300_K_by_PBEsol_in_J/(K·mol_of_atoms)": 15.4, "volume_at_300_K_with_vibrations_by_PBEsol_in_Å³_per_atom": "9.48 (and 9.31 without them)", "mean_linear_thermal_expansion_at_300_K_in_the_full_quasi-harmonic_approximation_by_PBEsol_in_10⁻⁶/K": 12.0, "share_of_the_positive_part_of_the_expansion_at_300_K_that_modes_with_a_negative_Grüneisen_parameter_cancel_by_PBEsol_in_%": 0}, "structure": {"cell": {"a": 4.636, "c": 14.949}, "sites": [["Mg", "6b", 0, 0, 0], ["C", "6a", 0, 0, 0.25], ["O", "18e", 0.277, 0, 0.25]], "relaxed_in": "r²SCAN", "starting_structure": "a measured one from the Crystallography Open Database"}, "notes_on_the_results": {"notes": ["Thermal expansion, quasi-harmonic to first order, in the DFT code with PBEsol, after relaxing the crystal again in that method, to 9.31 Å³ per atom. The phonons are frozen waves at one special wavevector, in a supercell of 20 atoms, with the crystal pulled and pushed by up to 0.8%. The wavevectors were chosen by the learned potentials PET-OMAD and PET-MAD, which give 10.7 and 12.6 × 10⁻⁶/K for the mean coefficient, on structures that the potentials relaxed and DFT didn't. In our tests such a set typically missed a denser one's mean coefficient by 1%, and one time in ten by 4%.", "At 300 K the mean linear coefficient is 11.4 × 10⁻⁶/K. The mean coefficient is 3.8 at 100 K, 9.2 at 200 K, 12.5 at 400 K, 13.1 at 500 K, 13.7 at 700 K, 14.2 at 1000 K and 14.4 at 1300 K, and averages 13.4 from 300 to 1000 K. The modes and the stiffness are kept as at 0 K, so a real crystal's coefficient usually rises further when hot.", "At 300 K the coefficient is the mean Grüneisen parameter, 1.29, times the heat capacity, 2.68 J/(K cm³), over three times the bulk modulus, 101.7 GPa by Reuss's bound, all at the volume that zero-point motion gives at 0 K. The first two multiply to the thermal pressure coefficient, by which the pressure rises at fixed volume: 3.47 MPa/K. The full quasi-harmonic approximation, which lets the crystal soften as it swells, gives 12.0 × 10⁻⁶/K, and in insulators tends to overshoot. Here the full approximation takes each frequency as a straight line in the strain. In our test on seven cubic crystals, a fifth to a third of its rise over the first-order value came from that simplification.", "The lowest third of the modes, at 220 cm⁻¹ on average and with 66% of their kinetic energy on O, have a Grüneisen parameter of 0.98, and add 4.3 × 10⁻⁶/K to the mean coefficient. For the middle third (408 cm⁻¹, 60% on O) those are 1.96 and 6.9, and for the highest (1121 cm⁻¹, 54% on O) 0.23 and 0.2. In our test, a finer set of wavevectors typically moved such a parameter by under 0.1, but by up to 0.4, and a frequency by up to 6%. Modes with a negative Grüneisen parameter cancel under 1% of what the rest adds.", "Zero-point motion changes the static crystal's volume by +1.20%, and warming to 300 K by a further +0.55%, which makes 9.48 Å³ per atom. That takes the bulk modulus from the static crystal's 106.7 GPa to 99.4. The heat capacity at 300 K is 15.2 J/(K·mol of atoms) at constant volume, and 15.4 at constant pressure.", "The calculated modes' frequencies follow, in cm⁻¹ at the volume of 0 K, with each one's Grüneisen parameter under an even pressure in brackets. At q = (1/2, 0, 1/2): 2 × 158 (0.58), 2 × 186 (1.41), 2 × 246 (1.03), 2 × 250 (0.98), 2 × 262 (0.91), 2 × 291 (1.69), 2 × 337 (2.59), 2 × 348 (2.08), 2 × 366 (2.34), 2 × 696 (0.35), 2 × 712 (0.38), 2 × 837 (−0.04), 2 × 1083 (0.32), 2 × 1451 (0.34), 2 × 1522 (0.34). Here q is in the reciprocal axes of the conventional cell.", "In DFT the crystal is stable at the wavevectors that were calculated, near the volume that zero-point motion gives it, and hasn't been tested elsewhere. It is stable throughout the zone in the learned potentials PET-OMAD, PET-MAD and PET-OMat, on structures that the potentials relaxed and DFT didn't. Left out are defects, melting and other changes of phase, and any anharmonicity beyond the modes' shift with strain."], "on_the_method": {"caveats": ["The wavevectors were chosen by the learned potentials PET-OMAD and PET-MAD, which give 10.7 and 12.6 × 10⁻⁶/K for the mean coefficient, on structures that the potentials relaxed and DFT didn't. In our tests such a set typically missed a denser one's mean coefficient by 1%, and one time in ten by 4%.", "For the middle third (408 cm⁻¹, 60% on O) those are 1.96 and 6.9, and for the highest (1121 cm⁻¹, 54% on O) 0.23 and 0.2. In our test, a finer set of wavevectors typically moved such a parameter by under 0.1, but by up to 0.4, and a frequency by up to 6%."]}}, "run_times": {"this_calculation": ["PBEsol single point, 28 runs: from 4 s (10 atoms, 245 k-points) to 25 s (20 atoms, 60 k-points) on 4 vCPUs (Intel Xeon), summing to 6.5 min.", "PBEsol relaxation (10 atoms, 100 k-points, 5 steps): 13 s on 4 vCPUs (Intel Xeon).", "The learned potential PET-OMAD, relaxation, and quasi-harmonic phonons in supercells (10-atom unit cell): 31 s on 4 vCPUs (AMD EPYC).", "The learned potential PET-MAD, relaxation, and quasi-harmonic phonons in supercells (10-atom unit cell): 45 s on 4 vCPUs (AMD EPYC).", "The learned potential PET-OMat, relaxation, and quasi-harmonic phonons in supercells (10-atom unit cell): 32 s on 4 vCPUs (AMD EPYC).", "Together these used 34 vCPU-minutes."]}}